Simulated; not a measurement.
{"series": "Knocking Zr, kicked with one shared ligand, off monoclinic ZrO₂, along the normal", "what_changes": "the face and its ending, and with them the slab", "about": "These values are gathered from the members' own records, and the series may have further members that aren't given here. A pair of members is compared in the methods that have both. The methods disagree on it if two put it in opposite orders, each by more than any stated margin, and it's otherwise too close to tell if one is within that margin. Signs are counted likewise. A percentage is null where the mean size is within the margin. Agreement between methods doesn't show that they're right.", "quantities": [{"quantity": "the least kick that takes it off, in eV", "methods_and_checks": ["Molecular dynamics in r²SCAN in VASP, on few k-points, with each threshold found to within 3%. Where surfaces are compared, each has one site, chosen for its few bonds to the host, and beside a foreign atom if any is. It needn't be the easiest site. A group's atoms all get the same velocity, and the threshold for a recoil of just one of them could be quite different. A sample was searched again in other functionals. Three thresholds in r²SCAN were checked against electron-beam damage. A threshold's largest part is the energy to free an atom, which was checked by 24 elements' cohesive energies, without zero-point or spin–orbit terms. In r²SCAN those are a mean of 0.36 eV (6%) off, and the differences between elements 0.51 eV (25%), of which 94% have the right sign. The three thresholds meet the marks that were set beforehand, and those differences miss theirs, of 20%. Neither check has a surface of this sort, so it's unchecked."], "members": [{"member": "fluorinated monoclinic ZrO₂(-111), with 18.0 F per nm²: ZrF from atom 102, with 7 bonds to F, O and Zr", "note": "ZrF₂O leaves. After a weaker kick it comes back while moving fast sideways, and might then bounce off. Its own record lists doubts.", "r²SCAN": 17.0}, {"member": "fluorinated monoclinic ZrO₂(001), with 7.5 bridging F per nm²: ZrF from atom 88, with 6 bonds to F, O and Zr", "note": "ZrF₂O leaves. Its own record lists doubts.", "r²SCAN": 12.0}]}, {"quantity": "the frozen removal energy, in eV", "methods_and_checks": ["In VASP, on few k-points. The energy to take the kicked atoms far away with every atom frozen, theirs and the slab's, as single points on the r²SCAN structure. The slab and the free atoms are each neutral, and each the lowest that a few starting spins led to. The other methods start from r²SCAN's electronic states, and only rVV10 has long-range dispersion. Nothing relaxes, so it's more than a desorption energy. It can't be measured."], "members": [{"member": "fluorinated monoclinic ZrO₂(-111), with 18.0 F per nm²: ZrF from atom 102, with 7 bonds to F, O and Zr", "note": "Its own record lists doubts.", "r²SCAN": 18.63, "r²SCAN+rVV10": 19.08, "PBEsol": 18.9, "RPBE": 16.36, "HSE06": 18.6}, {"member": "fluorinated monoclinic ZrO₂(001), with 7.5 bridging F per nm²: ZrF from atom 88, with 6 bonds to F, O and Zr", "note": "Its own record lists doubts.", "r²SCAN": 19.84, "r²SCAN+rVV10": 20.24, "PBEsol": 20.19, "RPBE": 17.72, "HSE06": 19.95}], "agreement": {"margin": 0.1, "all methods": {"on_each_member's_sign": {"agree": 2, "disagree": 0}, "on_each_pair's_order": {"agree": 1, "disagree": 0}}, "r²SCAN+rVV10 against r²SCAN": {"on_each_member's_sign": {"agree": 2, "disagree": 0}, "on_each_pair's_order": {"agree": 1, "disagree": 0}, "mean_difference": 0.425, "mean_absolute_difference_as_percent_of_the_mean_size": 2.2, "mean_absolute_difference_in_changes_between_members_as_percent_of_their_mean_size": 4.1}, "PBEsol against r²SCAN": {"on_each_member's_sign": {"agree": 2, "disagree": 0}, "on_each_pair's_order": {"agree": 1, "disagree": 0}, "mean_difference": 0.31, "mean_absolute_difference_as_percent_of_the_mean_size": 1.6, "mean_absolute_difference_in_changes_between_members_as_percent_of_their_mean_size": 6.6}, "RPBE against r²SCAN": {"on_each_member's_sign": {"agree": 2, "disagree": 0}, "on_each_pair's_order": {"agree": 1, "disagree": 0}, "mean_difference": -2.2, "mean_absolute_difference_as_percent_of_the_mean_size": 11.4, "mean_absolute_difference_in_changes_between_members_as_percent_of_their_mean_size": 12.4}, "HSE06 against r²SCAN": {"on_each_member's_sign": {"agree": 2, "disagree": 0}, "on_each_pair's_order": {"agree": 1, "disagree": 0}, "mean_difference": 0.04, "mean_absolute_difference_as_percent_of_the_mean_size": 0.4, "mean_absolute_difference_in_changes_between_members_as_percent_of_their_mean_size": 11.6}}}]}